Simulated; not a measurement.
{"formula": "MgO", "crystal": "MgO", "space_group": "Fm-3m", "property": "how much a point defect lowers the lattice thermal conductivity", "of": {"defect": "Sn on Mg's site", "site": "4a (0, 0, 0)", "charge": 2, "unpaired_electrons": 0, "guest's_distance_from_that_site_in_r²SCAN_Å": 0.0, "masses_amu": {"Sn": 118.7, "Mg": 24.3}, "1e20_per_cm3_as_percent_of_the_atoms": 0.092}, "series": ["Defects on Mg's site in MgO, at a charge of +2, as scatterers of heat", "Sn on Mg's site in MgO, at each charge, as a scatterer of heat", "Sn on Mg's site in different crystals, at a charge of +2, as a scatterer of heat"], "method": {"programs": "VASP 6.6.1 for the forces, phono3py 4.13 for three-phonon scattering and the Boltzmann equation, FourPhonon 1.3 for four-phonon scattering, and our own scripts for the sum over the three lowest branches, isotope scattering (by Tamura's formula), relaxations, force constants and T-matrix", "steps": ["The defect's spin and starting structure were taken from a separate search of ours in VASP, among several structures. By that search's energies in r²SCAN, set against HSE06's band edges, this is its stable charge for Fermi levels from 0 to 4.46 eV above the valence-band top, in a gap of 6.54 eV.", "It was relaxed in r²SCAN in supercells of 64 and 216 sites, and from r²SCAN's structure in HSE06 and in PBEsol in 64, each at that method's own lattice constants, in a uniform background charge. Since one k-point can distort a defect in the small supercell, r²SCAN relaxed it there with 4 symmetric ones, and the force that one alone then leaves was taken out of the other two methods' relaxations. Its distances and stretching constants are given for the large supercell in r²SCAN, and for the small one in the other two.", "In each of those, force constants were calculated for the guest and its first neighbours, and for any far-moved or spin-bearing atoms and their neighbours, by moves of ±0.02 Å, with symmetry used for equivalent atoms. In r²SCAN's small supercell that was done for the nearest 19 atoms, out to about the second neighbours, and every method takes the outer ones' part from there. HSE06 and PBEsol take the change from the small supercell to the large one from r²SCAN. Further out, to about 8 Å, the change in the force constants comes from the defect's strain and the pure crystal's third-order constants.", "Each phonon's rate of scattering is the T-matrix's, which holds to all orders for one defect in an endless crystal (after Mingo and others, 2010). It's averaged over the defect's orientations, multiplied by the concentration, and added to the phonon's other rates. A rate that is given for a frequency is a weighted mean over the phonons within about 12% of it, each scaled to it as the fourth power (or within about 20% and as the square, for the pure crystal's). So near a sharp resonance it can be far from the rate at that very frequency. Mass and bonds interfere, so their separate parts don't add up to the whole. A resonance here is a frequency at which one scattering channel's phase shift rises through an odd multiple of π/2, where that channel scatters as strongly as it can. It may be sharp or very broad, and is counted only if the shift goes on by at least 0.1π before it falls back. The shifts are found with the crystal's spectrum smoothed over about 0.2% of its highest frequency, so a resonance that needs a sharper feature of that spectrum, such as a flat band's edge, isn't counted. In 200 tests on coarser grids of frequencies and wavevectors, 96% gave the same result within 3%. In the others the lowest resonance moved by up to 60%, or was found on only one grid.", "The pure crystal was relaxed in each method, at 0 K and with no thermal expansion. HSE06's was relaxed in r²SCAN with the hybrid's change in the forces and stress added, as found in a supercell of 64 atoms.", "Its harmonic force constants come from moving each atom by ±0.02 Å, in r²SCAN in a supercell of 216 atoms. HSE06's and PBEsol's are those, plus the method's own difference from r²SCAN in 64 atoms. Each supercell has one k-point, away from Γ, and a cutoff of 420 eV. The dipoles' long-range part has VASP's Born charges in PBEsol, and the electronic permittivity in r²SCAN from our DFT code. It's multiplied by 1.01 in HSE06 and 0.92 in PBEsol, as fitted to their distant force constants.", "Its third- and fourth-order constants were fitted to the forces in small, randomly shaken supercells, in r²SCAN and in PBEsol. HSE06 has no fit of its own. It takes r²SCAN's, with the third order multiplied by 0.98, the ratio of the two methods' cubic forces in one shaken supercell.", "The conductivity is the lattice's alone, with three-phonon, four-phonon and natural isotope scattering, and is a mean over directions unless one is named. Relaxation times were summed over a mesh of 29,791 wavevectors, except in the three lowest branches, which our own script summed over 6,000 distinct ones that crowd towards Γ. There the three- and four-phonon rates are interpolated, with the three-phonon ones near Γ calculated on meshes two and four times as fine. For longer waves than were calculated, both are taken to fall as the square of the frequency. What the full solution of the Boltzmann equation adds to the relaxation times' result was taken from a mesh of 9,261 wavevectors, and the tunnelling between branches was added."], "known_error": "This method missed our pass mark against measurements at 300 K. For 11 impurities that give few free carriers, r²SCAN's added thermal resistivity is typically off by a factor of 1.6, either way, where the mark was 1.5. The worst three are off by 2.5 to 3, and the conductivity itself typically by 22%. Of 21 pairs of their samples that differ clearly, 15 are in the right order. A twelfth impurity gave no result. No oxide is in that check. It's much worse for dopants that give free carriers. For five in Si, 3C-SiC and GaN, the measured added resistivity is typically four times r²SCAN's, and can be far more, probably because the carriers' own scattering is left out. So these values aren't those of a crystal with that many free carriers. The change in the force constants is cut off beyond the nearest atoms, in every method alike. Against r²SCAN's own forces for a frozen sound wave, on ten dopants, that put the bonds' part of the scattering off by about 10% in the middle of the acoustic band, and by a typical factor of 1.5 (2.7 at worst) at the lowest frequencies tested, either way. Against published calculations of 12 defects, r²SCAN's added resistivity is within 40% for nine. For three shallow dopants it's about two to four times smaller than theirs, which we haven't explained."}, "results": {"r²SCAN": {"mean_conductivity_at_300_K_without_free_carriers_W_per_m_K": {"pure": 50.4, "1e17 per cm³": 50.3, "1e18 per cm³": 50.1, "1e19 per cm³": 47.8, "1e20 per cm³": 35.7, "1e21 per cm³": 15.0}, "defects_per_cm3_that_lower_it_by": {"a tenth": 2.2e+19, "half": 3.1e+20}, "with_1e20_defects_per_cm3": {"fall_at_300_K_percent": 29, "added_thermal_resistivity_at_300_K_m_K_per_kW": 8.2, "conductivity_at_300_K_with_part_of_the_scattering_W_per_m_K": {"the change of mass alone": 40.7, "the change of the bonds alone": 44.4}, "other_conductivities_W_per_m_K": {"at 200 K": {"pure": 81.8, "with_defects": 49.0}, "at 400 K": {"pure": 36.0, "with_defects": 27.9}, "at 600 K": {"pure": 22.3, "with_defects": 18.9}, "with boundaries that limit free paths to 20 nm, at 300 K": {"pure": 19.7, "with_defects": 16.0}, "with boundaries that limit free paths to 100 nm, at 300 K": {"pure": 32.9, "with_defects": 24.0}, "with boundaries that limit free paths to 1000 nm, at 300 K": {"pure": 44.2, "with_defects": 30.8}}, "below_which_half_of_the_heat_is_carried_by_relaxation_times_at_300_K": {"frequency_THz": {"pure": 6.9}, "free_path_nm": {"pure": 33}}, "mean_scattering_rates_of_phonons_at_300_K_per_ns": {"2 THz": {"by_the_defects": 1.5, "by_their_mass_alone": 2.2, "by_their_bonds_alone": 0.057, "in_the_pure_crystal": 55}, "3 THz": {"by_the_defects": 11, "by_their_mass_alone": 28, "by_their_bonds_alone": 0.38, "in_the_pure_crystal": 140}, "4 THz": {"by_the_defects": 71, "by_their_mass_alone": 370, "by_their_bonds_alone": 1.2, "in_the_pure_crystal": 300}, "6 THz": {"by_the_defects": 180, "by_their_mass_alone": 70, "by_their_bonds_alone": 6.5, "in_the_pure_crystal": 330}, "8 THz": {"by_the_defects": 89, "by_their_mass_alone": 29, "by_their_bonds_alone": 56, "in_the_pure_crystal": 370}, "12 THz": {"by_the_defects": 190, "by_their_mass_alone": 21, "by_their_bonds_alone": 190, "in_the_pure_crystal": 540}}}, "lowest_resonance": {"frequency_THz": 5.3}, "the_guest's_neighbours": [{"to": "6 O", "distance_Å": 2.06, "stretching_constant_eV_per_Å2": 9.1}], "Mg's_neighbours_in_the_pure_crystal": [{"to": "6 O", "distance_Å": 2.1, "stretching_constant_eV_per_Å2": 1.4}], "principal_stiffnesses_against_moving_that_atom_alone_eV_per_Å2": {"Sn": [32.1, 32.1, 32.1], "Mg in the pure crystal": [12.3, 12.3, 12.3]}}, "HSE06": {"mean_conductivity_at_300_K_without_free_carriers_W_per_m_K": {"pure": 51.2, "1e17 per cm³": 51.2, "1e18 per cm³": 50.9, "1e19 per cm³": 48.5, "1e20 per cm³": 35.9, "1e21 per cm³": 14.8}, "defects_per_cm3_that_lower_it_by": {"a tenth": 2.1e+19, "half": 2.9e+20}, "with_1e20_defects_per_cm3": {"fall_at_300_K_percent": 30, "added_thermal_resistivity_at_300_K_m_K_per_kW": 8.4, "conductivity_at_300_K_with_part_of_the_scattering_W_per_m_K": {"the change of mass alone": 41.2, "the change of the bonds alone": 44.6}, "other_conductivities_W_per_m_K": {"at 200 K": {"pure": 83.3, "with_defects": 49.2}, "at 400 K": {"pure": 36.7, "with_defects": 28.1}, "at 600 K": {"pure": 22.6, "with_defects": 19.1}, "with boundaries that limit free paths to 20 nm, at 300 K": {"pure": 19.8, "with_defects": 16.0}, "with boundaries that limit free paths to 100 nm, at 300 K": {"pure": 33.2, "with_defects": 23.9}, "with boundaries that limit free paths to 1000 nm, at 300 K": {"pure": 44.8, "with_defects": 30.8}}, "below_which_half_of_the_heat_is_carried_by_relaxation_times_at_300_K": {"frequency_THz": {"pure": 6.8}, "free_path_nm": {"pure": 34}}, "mean_scattering_rates_of_phonons_at_300_K_per_ns": {"2 THz": {"by_the_defects": 1.6, "by_their_mass_alone": 2.3, "by_their_bonds_alone": 0.13, "in_the_pure_crystal": 53}, "3 THz": {"by_the_defects": 12, "by_their_mass_alone": 30, "by_their_bonds_alone": 0.71, "in_the_pure_crystal": 130}, "4 THz": {"by_the_defects": 83, "by_their_mass_alone": 370, "by_their_bonds_alone": 1.9, "in_the_pure_crystal": 290}, "6 THz": {"by_the_defects": 170, "by_their_mass_alone": 70, "by_their_bonds_alone": 9.4, "in_the_pure_crystal": 330}, "8 THz": {"by_the_defects": 94, "by_their_mass_alone": 29, "by_their_bonds_alone": 67, "in_the_pure_crystal": 370}, "12 THz": {"by_the_defects": 190, "by_their_mass_alone": 21, "by_their_bonds_alone": 190, "in_the_pure_crystal": 540}}}, "lowest_resonance": {"frequency_THz": 5.2}, "the_guest's_neighbours": [{"to": "6 O", "distance_Å": 2.06, "stretching_constant_eV_per_Å2": 8.5}], "Mg's_neighbours_in_the_pure_crystal": [{"to": "6 O", "distance_Å": 2.1, "stretching_constant_eV_per_Å2": 1.3}], "principal_stiffnesses_against_moving_that_atom_alone_eV_per_Å2": {"Sn": [31.7, 31.7, 31.7], "Mg in the pure crystal": [12.3, 12.3, 12.3]}}, "PBEsol": {"mean_conductivity_at_300_K_without_free_carriers_W_per_m_K": {"pure": 50.5, "1e17 per cm³": 50.5, "1e18 per cm³": 50.2, "1e19 per cm³": 47.8, "1e20 per cm³": 35.1, "1e21 per cm³": 14.2}, "defects_per_cm3_that_lower_it_by": {"a tenth": 2.1e+19, "half": 2.8e+20}, "with_1e20_defects_per_cm3": {"fall_at_300_K_percent": 30, "added_thermal_resistivity_at_300_K_m_K_per_kW": 8.7, "conductivity_at_300_K_with_part_of_the_scattering_W_per_m_K": {"the change of mass alone": 40.7, "the change of the bonds alone": 43.7}, "other_conductivities_W_per_m_K": {"at 200 K": {"pure": 81.1, "with_defects": 47.5}, "at 400 K": {"pure": 36.2, "with_defects": 27.6}, "at 600 K": {"pure": 22.3, "with_defects": 18.7}, "with boundaries that limit free paths to 20 nm, at 300 K": {"pure": 20.0, "with_defects": 16.1}, "with boundaries that limit free paths to 100 nm, at 300 K": {"pure": 33.5, "with_defects": 24.0}, "with boundaries that limit free paths to 1000 nm, at 300 K": {"pure": 44.8, "with_defects": 30.6}}, "below_which_half_of_the_heat_is_carried_by_relaxation_times_at_300_K": {"frequency_THz": {"pure": 6.9}, "free_path_nm": {"pure": 30}}, "mean_scattering_rates_of_phonons_at_300_K_per_ns": {"2 THz": {"by_the_defects": 1.8, "by_their_mass_alone": 2.5, "by_their_bonds_alone": 0.11, "in_the_pure_crystal": 55}, "3 THz": {"by_the_defects": 14, "by_their_mass_alone": 34, "by_their_bonds_alone": 0.61, "in_the_pure_crystal": 150}, "4 THz": {"by_the_defects": 110, "by_their_mass_alone": 380, "by_their_bonds_alone": 1.6, "in_the_pure_crystal": 290}, "6 THz": {"by_the_defects": 150, "by_their_mass_alone": 64, "by_their_bonds_alone": 8.9, "in_the_pure_crystal": 310}, "8 THz": {"by_the_defects": 90, "by_their_mass_alone": 26, "by_their_bonds_alone": 69, "in_the_pure_crystal": 350}, "12 THz": {"by_the_defects": 200, "by_their_mass_alone": 20, "by_their_bonds_alone": 200, "in_the_pure_crystal": 550}}}, "lowest_resonance": {"frequency_THz": 5.0}, "the_guest's_neighbours": [{"to": "6 O", "distance_Å": 2.07, "stretching_constant_eV_per_Å2": 7.9}], "Mg's_neighbours_in_the_pure_crystal": [{"to": "6 O", "distance_Å": 2.1, "stretching_constant_eV_per_Å2": 1.3}], "principal_stiffnesses_against_moving_that_atom_alone_eV_per_Å2": {"Sn": [29.4, 29.4, 29.4], "Mg in the pure crystal": [11.8, 11.8, 11.8]}}}, "agreement": "At 300 K, 1e20 of these defects per cm³ lower the mean conductivity by 29% in r²SCAN, 30% in HSE06 and 30% in PBEsol. So the methods agree closely on the added resistivity, whose largest value is 1.06 times the smallest. Beside that of the Mg that it replaces, the guest's mean stiffness is 161% higher in r²SCAN, 159% higher in HSE06 and 150% higher in PBEsol. In every method the change of mass alone scatters more than that of the bonds. The lowest resonance is at 5.3 THz in r²SCAN, 5.2 THz in HSE06 and 5.0 THz in PBEsol.", "structure": {"host": {"cell_in_Å": {"r²SCAN": {"a": 4.193}, "HSE06": {"a": 4.197}, "PBEsol": {"a": 4.208}}, "sites_in_r²SCAN": [["Mg", "4a", 0.0, 0.0, 0.0], ["O", "4b", 0.5, 0.5, 0.5]], "starting_structure": "a measured one from the Crystallography Open Database"}, "the_guest's_place_in_r²SCAN_as_fractions_of_the_cell": [0.0, 0.0, 0.0], "nearby_atoms_in_r²SCAN_in_Å_from_the_guest_with_x_along_a_and_y_in_the_plane_of_a_and_b": [["Sn", 0.0, 0.0, 0.0], ["O", 0.0, 0.0, 2.06], ["O", 0.0, 2.06, 0.0], ["O", -2.06, 0.0, 0.0], ["O", 2.06, 0.0, 0.0], ["O", 0.0, -2.06, 0.0], ["O", 0.0, 0.0, -2.06], ["Mg", 2.16, 2.16, 0.0], ["Mg", -2.16, -2.16, 0.0], ["Mg", -2.16, 0.0, -2.16], ["Mg", 0.0, 2.16, -2.16], ["Mg", 2.16, 0.0, 2.16], ["Mg", 0.0, -2.16, 2.16], ["Mg", 2.16, -2.16, 0.0], ["Mg", 0.0, -2.16, -2.16], ["Mg", 2.16, 0.0, -2.16], ["Mg", -2.16, 2.16, 0.0], ["Mg", -2.16, 0.0, 2.16], ["Mg", 0.0, 2.16, 2.16]]}, "notes": {"on all the methods": ["These values are for this defect alone, spread at random, with no clusters or precipitates. The higher concentrations may be far more than the crystal can dissolve.", "A charged defect comes with free carriers or with other defects that balance its charge, and their own scattering is left out, as is any heat that carriers conduct. For a shallow dopant, the free carriers can scatter more than the dopant does.", "The charge's pull on the ions is included only within the supercell. In 16 tests in r²SCAN, carrying it on to 11 Å by Coulomb's law typically raised the added resistivity by about 10% (from −4 to +21%), so it's probably a little low here, unless other charges screen that pull. The rates at the lowest frequencies typically rose by half, and at most nearly threefold, while some others fell. In 56 more tests it moved the lowest resonance by over 10% in about a tenth, and at most by a factor of two.", "Spin–orbit coupling is left out.", "In r²SCAN, the added resistivity at 1e20 per cm³ changes by 0.79% without the finest mesh of wavevectors, by relaxation times, and by 0.66% if the second neighbours' own force constants come from the strain alone.", "The pure crystal's own force constants and scattering rates were calculated once beforehand, in 138 core-hours, which the runs below leave out.", "VASP prints its BRMIX warning once in a charged cell's first, rough run, since that starts from neutral atoms' density. That one is harmless."]}, "run_times": ["r²SCAN relaxation in VASP, 2 runs (64 to 216 atoms): 218 to 1,177 s each on 32 vCPUs (AMD EPYC).", "r²SCAN relaxation in VASP (64 atoms): 43 s on 16 vCPUs (Intel Xeon).", "r²SCAN force constants in VASP (64 atoms): 464 s on 16 vCPUs (Intel Xeon).", "the change in the force constants, and the supercell's stability, 4 runs: 2 s each on 4 vCPUs (AMD EPYC).", "r²SCAN force constants in VASP (216 atoms): 3,918 s on 32 vCPUs (AMD EPYC).", "the T-matrix, and the Boltzmann equation in phono3py, 3 runs: 272 to 472 s each on 16 vCPUs (AMD EPYC, Intel Xeon).", "the scattering's phase shifts, for any resonances, 3 runs: 70 to 85 s each on 16 vCPUs (AMD EPYC, Intel Xeon).", "HSE06 relaxation in VASP (64 atoms): 241 s on 16 vCPUs (AMD EPYC).", "HSE06 force constants in VASP (64 atoms): 904 s on 16 vCPUs (Intel Xeon).", "PBEsol relaxation in VASP (64 atoms): 57 s on 16 vCPUs (AMD EPYC).", "PBEsol force constants in VASP (64 atoms): 218 s on 16 vCPUs (AMD EPYC)."]}